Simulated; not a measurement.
{"formula": "KBS2", "space_group": "R-3c", "property": "electric field gradients and quadrupole couplings", "method": {"name": "r²SCAN", "program": "dft", "known_error": "In our tests on 74 crystals, 83 quadrupole couplings of various elements lay typically 10% from the measured ones, and within 25% four times in five, though small ones can be far off."}, "notes": ["The gradients are for atoms at rest. Vzz is the tensor's principal value of largest size. A coupling is the size of eQVzz/h, for the isotope's tabulated quadrupole moment Q (Stone, IAEA, INDC(NDS)-0833, 2021). A site's number counts its element's sites in the structure's order.", "The remaining notes are on the crystal's structure and ground state.", "The gap in r²SCAN is typically 20 to 30% too narrow, by our tests."], "caution": "Some of these results are doubtful; see the notes after them.", "values": {"sites": {"K": {"Vzz_1e21_V_per_m2": -0.36, "asymmetry": 0.7, "isotope": "39K", "quadrupole_coupling_size_MHz": 0.531, "highest_NQR_line_MHz": 0.287}, "B": {"Vzz_1e21_V_per_m2": 2.36, "asymmetry": 0.41, "Vzz_axis": "along c", "isotope": "11B", "quadrupole_coupling_size_MHz": 2.31, "highest_NQR_line_MHz": 1.19}, "S1": {"Vzz_1e21_V_per_m2": -9.85, "asymmetry": 0.84, "isotope": "33S", "quadrupole_coupling_size_MHz": 16.5, "highest_NQR_line_MHz": 9.18}, "S2": {"Vzz_1e21_V_per_m2": 9.96, "asymmetry": 0.35, "isotope": "33S", "quadrupole_coupling_size_MHz": 16.7, "highest_NQR_line_MHz": 8.52}}}, "structure": {"cell": {"a": 15.622, "c": 8.484}, "sites": [["K", "18e", 0.4509, 0, 0.25], ["B", "18e", 0.1152, 0, 0.25], ["S", "18e", 0.2285, 0, 0.25], ["S", "18e", 0.8806, 0, 0.25]], "relaxed_in": "r²SCAN", "starting_structure": "a measured one from the Crystallography Open Database"}, "ground_state": {"method": "r²SCAN", "program": "dft", "energy_above_hull_meV_per_atom": 0, "magnetic_order": "none"}, "notes_on_the_results": {"notes": ["By Löwdin's projections, B's p orbital along the axis of Vzz holds 0.64 electrons, and the two across it 0.83 each on average. These counts move charge from anions to cations, so they compare only between sites with like neighbours, and to about 0.03 electron. In our tests an imbalance of under 0.2 electron followed the gradient poorly.", "Where the asymmetry is near 1, Vzz's sign and axis say little."]}, "run_times": {"this_property": ["r²SCAN single point with electric field gradients (24 atoms, 80 k-points): 15 s on 4 vCPUs (AMD EPYC).", "r²SCAN single point (24 atoms, 80 k-points): 25 s on 4 vCPUs (AMD EPYC).", "Together these used 2.7 vCPU-minutes."]}}